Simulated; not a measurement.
{"formula": "CdGa2S4", "space_group": "I-4", "property": "relaxed structure and ground state", "method": {"name": "OFR2", "program": "VASP 6.6.1", "in_general": "The crystal is relaxed with density functional theory in VASP, a plane-wave PAW code, using OFR2, a meta-GGA functional that takes the density's Laplacian in place of the orbitals' kinetic energy, with spin. DFT starts from a learned potential's guess (PET-MAD or PET-OMat) where that lies near the starting structure, and from the starting structure too where the guess goes far. A few collinear magnetic orders are tried wherever a moment survives, and the relaxation keeps the starting symmetry unless such an order lowers it. All this is at 0 K, for perfectly ordered crystals, without zero-point energy, spin–orbit coupling, a Hubbard U or long-range dispersion forces. VASP gives the energies, forces and stresses, and our own optimiser moves the atoms and the cell, with the stress corrected for the finite cutoff. In our tests 14 of 17 magnets with up to four atoms gave a result, for 4 to 38 core-hours each, and most larger ones hadn't after three hours on 16 CPUs. Its stress missed its energy's slope by enough to move the volumes of elemental H, Mn and Fe by 4 to 5%, and its forces on Zr were noisy by up to 0.08 eV/Å. Two elements that it doesn't take here converged in it to energies that seem too low by over 0.1 eV per atom, and a compound could do the same.", "caveats": ["In our tests this functional took one or more elements, which it isn't run on, to energies that seem too low by over 0.1 eV per atom. A compound could do the same."]}, "structure": {"cell": {"a": 5.54, "c": 10.17}, "sites": [["Cd", "2a", 0, 0, 0], ["Ga", "2b", 0, 0, 0.5], ["Ga", "2c", 0, 0.5, 0.25], ["S", "8g", 0.2294, 0.2328, 0.6372]], "relaxed_in": "OFR2", "starting_structure": "a measured one from the Crystallography Open Database", "before_relaxation": {"space_group": "I-4", "cell": {"a": 5.576, "c": 10.074}, "sites": [["Cd", "2a", 0, 0, 0], ["Ga", "2b", 0, 0, 0.5], ["Ga", "2c", 0, 0.5, 0.25], ["S", "8g", 0.23, 0.24, 0.64]]}}, "values": {"volume_Å3_per_atom": 22.29, "density_g_per_cm3": 4.04, "formation_energy_eV_per_atom": -0.756, "band_gap_eV": 2.38, "least_direct_gap_eV": 2.38, "magnetic_order": "none"}, "measured": ["Measured at an unlisted temperature: a = 5.576 Å and c = 10.074 Å (Hahn et al., Zeitschrift für anorganische und allgemeine Chemie 279, 241, 1955; COD 1537372). The relaxed volume is 0.3% smaller. In the measured cell, the relaxed fractional coordinates put every atom within 0.05 Å of its measured place."], "notes_on_the_results": {"notes": ["Relaxed CdGa₂S₄: space group I-4, 7 atoms in the primitive cell, 22.29 Å³ per atom, 4.04 g/cm³", "Neighbours: Cd has 4 S at 2.53 Å [CdS₄ tetrahedron]. Ga1 has 4 S at 2.29 Å [GaS₄ tetrahedron, angles 105 to 112°]. Ga2 has 4 S at 2.29 Å [GaS₄ tetrahedron, angles 105 to 120°]. S has 2 Ga at 2.29 Å (111° apart) and 1 Cd at 2.53 Å. The shortest Cd–Ga distance is 3.76 Å and Ga–Ga 3.76 Å.", "Formation energy: −0.756 eV per atom, from hcp Cd (space group P6_3/mmc), α-Ga (space group Cmce) and orthorhombic S₈ (space group Fddd).", "Magnetism: no moments survive from a start with parallel spins.", "Band gap (OFR2): 2.38 eV, direct, at Γ."]}, "run_times": {"this_calculation": ["VASP, OFR2 single point, 2 runs (7 atoms): 63 s (32 k-points, spin-polarised, light settings) and 98 s (128 k-points) on 4 vCPUs (Intel Xeon).", "The learned potential PET-OMat, finite-difference Hessian to precondition DFT's relaxation (7 atoms): 10 s on 4 vCPUs (Intel Xeon).", "VASP, OFR2 relaxation (7 atoms, 32 k-points, 3 steps): 90 s on 16 vCPUs (AMD EPYC).", "VASP, OFR2 single point with band energies (7 atoms, 4×4×4 k-mesh, bands at 98 k-points): 2.0 min on 16 vCPUs (AMD EPYC).", "Together these used 68 vCPU-minutes."]}}